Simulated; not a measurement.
{"defect": "a vacancy of Si", "passivant": "H", "place": "1.8 Å into the amorphous SiO₂ from interface 1, amorphous InGaZnO₄ under amorphous SiO₂", "stack": "amorphous SiO₂ on amorphous InGaZnO₄", "series": ["H at one Si vacancy (at Si149, a vacancy of Si) in a stack of amorphous SiO₂ on amorphous InGaZnO₄, by the number of passivating atoms"], "model": "The clean cell has 245 atoms and is 11.0 × 11.0 Å in the plane. It repeats 14 Å of amorphous InGaZnO₄ and 12 Å of amorphous SiO₂, with no vacuum. The periodic stack has 14 Å of amorphous InGaZnO₄ and 12 Å of amorphous SiO₂, with two abrupt interfaces and no hydrogen. Both glasses were melted and quenched together, with walls to keep their cations from mixing, on the learned potential NEP89, and then annealed on the learned potential PET-MAD, while a restraint kept the layers from polarising along the normal. This one was chosen from 8 that r²SCAN relaxed, by their energies, gaps, built-in fields and odd coordinations. r²SCAN aged it by keeping whichever of 644 local disturbances lowered it, and relaxed its atoms and its period at a fixed area. The disorder of so small a cell leaves a built-in field of about 0.6 V/nm in the amorphous SiO₂, in r²SCAN. It is one model of many possible local structures.", "method": "Plane-wave PAW DFT in our DFT code, with waves that fade out about a cutoff of 510 eV and end at 561, the one k-point (¼, ¼, ¼) and 0.01 eV of Gaussian smearing. The meta-GGA r²SCAN and the screened hybrid HSE06 each relaxed all the atoms, at a fixed lattice. The learned potential PET-MAD, which knows no charge, relaxed 108 starts of the bare defect and 44 with the passivant, and proposed their forms. Rough neutral single points, and then the relaxed states' orbitals, suggested which charges could be stable with the Fermi level between about -0.5 and 4.2 eV on HSE06's scale below. No charge past ±4 was tried, nor past ±2 in a cell that differs from the clean one only by an O atom or an added H. r²SCAN relaxed the likeliest forms, and any that were built by rule, with the charge +4, +3, +2, +1, 0, −1, −2, −3 or −4 when bare and +4, +3, +2, +1, 0, −1, −2 or −3 with the passivant. In each charge that the bare defect or the passivated one held, it also relaxed any new form among the lowest two that another learned potential found from those forms and 32 or more distortions. For the bare and the passivated defect that search had two rounds, whose starts and forms are counted together, repeats included. The second had more and other distortions, and handed up to twice as many forms to r²SCAN. In the end, in the model of the images, one Gaussian and its dipole were replaced, unless that gave a lower energy, by three Gaussian charges of either sign, at the defect's centre and 4 Å above and below it, which add up to its own and are fitted to the far atoms' potential. The forms were then ranked again. HSE06 relaxed the lowest of them, and further starts. Each charge's lowest state was then solved again with a free spin and a search for lower electronic states. A charge counts only if it stays at the defect, and its periodic images are removed by this study's own solution of Komsa and Pasquarello's model for layered dielectrics. The single points are only of the charges that HSE06 holds. So small a cell can't show a shallow level. A layer's band edges are calculated apart, in the same functional on a k-mesh, and lined up by the potential at its inner atoms. They are the bulk material's, and lack a thin layer's confinement, though a monolayer's are those of the lone sheet. A crystal's have r²SCAN's shift from spin–orbit coupling, which nothing else has, and a glass's lie in the tails of its bands. No energy has vibrations or temperature.", "known_errors": "Against 10 measured activation energies of H₂'s reaction with dangling bonds and of the H's loss, with zero-point terms, HSE06 was 0.35 eV off on average (16% of their size). That missed our marks, but beat predicting no change between like cases. The others' mean misses were: HISS 0.36 eV (17%), r²SCAN 0.39 eV (18%). At the Si and Ge of a channel, its barriers counted from H₂ in the gas were on average 0.33 eV too low (21%), and its energies to free an H atom 0.48 eV too high (18%). Some of the measured barriers count from H₂ dissolved in the oxide, which could move that first error by 0.1 eV (6%) either way. Those are all in Si, SiGe, SiC or SiO₂, and no other material's, passivant's or step's energy was checked. r²SCAN's anharmonic X–H stretches were on average 2.6% from 12 measured ones, some of them on free surfaces. That failed our check, as it did no better between like cases than predicting no change. Against 10 measured levels of dangling bonds at Si and SiC under SiO₂, HSE06 was 0.58 eV off on average (28% of the gap). That failed our check, as it did no better between like cases than predicting no change. On Si its +1/0 levels were on average 0.31 eV too low (28%), and its 0/−1 levels 0.13 eV too high (12%). On SiC those of a C adatom over a second-layer C, which may not be the measured centre, were 2.01 eV too high (62%). Against 46 measured levels of main-group defects in bulk crystals, placed in the middle of such stacks' channels, HSE06 gave a value for 43, and was 0.13 eV off on average (7% of the gap). That missed our marks, but beat predicting no change between like cases. Against 24 measured levels of transition metals placed likewise, HSE06 was 0.18 eV off on average (13% of the gap). That passed our check. Against 9 measured levels in insulators, which are less surely assigned, HSE06 gave a value for 7, and was 0.54 eV off on average (8% of the insulator's calculated gap), mostly too low. That missed our marks, but beat predicting no change between like cases. Against 36 measured valence offsets at insulators, HSE06 was 0.73 eV off on average (36% of their size), mostly too low. That missed our marks, but beat predicting no change between like cases. HSE06's isotropic hyperfine couplings were a median of 22% from 9 measured ones. That missed our marks, but beat predicting no change between like cases. This stack's HSE06 barrier for holes from amorphous InGaZnO₄ into amorphous SiO₂, as a mean over its interfaces, is 0.81 eV (51%) under one laboratory's measurement. A 4×4 k-mesh moved r²SCAN's formation energies of seven defects by up to 0.03 eV (about 1%) in a stack on Si that is 12 Å wide, and a Si vacancy's by 0.18 eV (about 5%) in one of 11 Å. The search for forms had one round unless the method says two, and it can miss a lower one, above all in a glass. After one round, a harder search put some charge over 0.1 eV lower in r²SCAN in 18 of 70 random defects, by 0.55 eV on average (19% of those formation energies) and up to 1.3. After two, a third round did so in 8 of 50 others, by 0.47 eV on average (23% of those formation energies) and up to 1.0. A state with fewer than two unpaired electrons had our DFT code's light search for lower electronic states, and its standard one lowered none of 180 such states. In 139 defects, VASP's r²SCAN levels on the same structures differed by 0.02 eV on average (0.8% of the first layer's HSE06 gap). In 73 cases drawn at random, a wider search from another seed found a passivated form over 0.1 eV lower in r²SCAN for 21, by up to 3.44 eV (74% of its binding energy). In 69 cases, VASP's r²SCAN binding energy on the same structures differed by 0.03 eV on average (0.5%).", "notes": ["In HSE06's charge +3 the passivant has left the defect's own atoms, and bonds to O123.", "In HSE06's charge −2 the passivant has left the defect's own atoms, and bonds to O127.", "In HSE06's charge −3 the passivant has left the defect's own atoms, and bonds to O127.", "The lone interstitial: In HSE06's charge +1 it brings the new bond O93–H246.", "At a level outside the gap of amorphous InGaZnO₄, one of the two charges would in time give its carrier to those bands. It stays at the defect here, since this thin cell's gap is wider or its own atoms hold it.", "Bare: In HSE06's charge −3 a neighbouring Zn has moved into the vacant site and left its own, which makes another defect. So a level between such a charge and another joins two different defects.", "Bare: In HSE06 these atoms have left their sites in the clean stack, by up to 5.2 Å: in charge +2, O107, O194 and O200; in charge +1 and −2, O107 and O194; in charge 0, O107; in charge −4, Zn56, O107 and O194. The energies and levels of such a charge include that rearrangement.", "Bare: In charge −2 the atoms ended in different forms in HSE06 and r²SCAN, so part of their difference is one of structure.", "Bare: In HSE06's charge −2, −3 and −4 the stack has rebonded well beyond the defect, and an atom over 5 Å away has moved by over 1 Å. Its energy and levels include that rearrangement.", "Bare: In HSE06 the far atoms' potential fits the model of charge −3 and −4 poorly, so its correction is less sure.", "Bare: The defect may have further levels in its own layer's wider gap, since a charge whose orbital lies in the bands of amorphous InGaZnO₄ can't be kept on it here.", "With the passivant: In HSE06's charge −2 and −3 a neighbouring Zn has moved into the vacant site and left its own, which makes another defect. So a level between such a charge and another joins two different defects.", "With the passivant: In HSE06 these atoms have left their sites in the clean stack, by up to 5.2 Å: in charge +3, O107, O194 and O200; in charge +2, +1 and −1, O107 and O194; in charge 0, O107; in charge −2 and −3, O107, O202 and O245. The energies and levels of such a charge include that rearrangement.", "With the passivant: In HSE06's charge −1 the stack has rebonded well beyond the defect, and an atom over 5 Å away has moved by over 1 Å. Its energy and levels include that rearrangement.", "With the passivant: In HSE06 the far atoms' potential fits the model of charge −2 and −3 poorly, so its correction is less sure.", "With the passivant: The defect may have further levels in its own layer's wider gap, since a charge whose orbital lies in the bands of amorphous InGaZnO₄ can't be kept on it here.", "With the passivant: In charge +3 it lies 0.5 Å into the amorphous SiO₂ from interface 1, amorphous InGaZnO₄ under amorphous SiO₂.", "With the passivant: HSE06's charge +2 has opposed spins, and is a broken-symmetry state."], "conventions": "Edges, levels and orbitals count from each functional's own valence edge of amorphous InGaZnO₄, where that layer comes nearest to the bare defect, though a lone interstitial inside that layer counts from the edge at its own place. A built-in field makes that edge vary with depth, which moves any energy that changes the charge. A binding energy is what it takes to remove the passivant, and a reaction energy is negative where passivation gives energy off. An energy at an edge or at mid-gap has the Fermi level there in amorphous InGaZnO₄, and each defect in its lowest held charge. Atoms keep their numbers in the clean stack, added ones follow those, and z runs across the layers. Each near atom is at its periodic image nearest the defect, so a bond may cross the cell's edge. An IAO charge is an atom's charge in our DFT code's intrinsic atomic orbitals.", "band_edges_eV": {"HSE06": {"amorphous InGaZnO₄": {"valence": 0.0, "conduction": 2.62}, "amorphous SiO₂": {"valence": -0.5, "conduction": 6.97}}, "HISS": {"amorphous InGaZnO₄": {"valence": 0.0, "conduction": 3.55}, "amorphous SiO₂": {"valence": -0.63, "conduction": 7.91}}, "TASK": {"amorphous InGaZnO₄": {"valence": 0.0, "conduction": 2.47}, "amorphous SiO₂": {"valence": -0.7, "conduction": 7.8}}, "r²SCAN": {"amorphous InGaZnO₄": {"valence": 0.0, "conduction": 1.51}, "amorphous SiO₂": {"valence": -0.52, "conduction": 5.84}}}, "binding_energy_eV": {"against a free H atom": {"with both in charge +2": {"HSE06": 4.24, "HISS": 4.25, "r²SCAN": 4.43}, "with both in charge +1": {"HSE06": 5.37, "HISS": 5.63, "r²SCAN": 5.22}, "with both in charge 0": {"HSE06": 4.6, "HISS": 4.67, "r²SCAN": 4.76}, "with both in charge −1": {"HSE06": 5.02, "HISS": 5.17, "r²SCAN": 5.07}, "with both in charge −2": {"HSE06": 3.35, "HISS": 3.34}, "with both in charge −3": {"HSE06": 5.7, "HISS": 5.73, "r²SCAN": 5.76}, "at the valence edge": {"HSE06": 4.61, "HISS": 5.13, "r²SCAN": 5.22}, "at mid-gap": {"HSE06": 5.37, "HISS": 5.63, "r²SCAN": 5.19}, "at the conduction edge": {"HSE06": 4.55, "HISS": 4.51, "r²SCAN": 4.58}}, "against interstitial H, as found at one place 4.1 Å into the amorphous SiO₂": {"at the valence edge, where HSE06 gives that the charge +1": {"HSE06": -0.01, "r²SCAN": 1.51}, "at mid-gap, where HSE06 gives that the charge +1": {"HSE06": 2.06, "r²SCAN": 2.24}, "at the conduction edge, where HSE06 gives that the charge +1": {"HSE06": 2.56, "r²SCAN": 2.38}}}, "reaction_energy_at_mid-gap_eV": {"exchanging atoms with H₂ molecules": {"HSE06": -3.1, "HISS": -3.37, "r²SCAN": -2.86}}, "effect on the gap of amorphous InGaZnO₄": {"bare, it has a deep level in the gap; with the passivant, it has a deep level in the gap": ["HSE06", "HISS", "TASK", "r²SCAN"]}, "lowest_held_charges_as_the_Fermi_level_rises_through_that_gap": {"bare": {"HSE06": ["+2", "+1", "0", "−2"], "HISS": ["+2", "+1", "0", "−2", "−4"], "TASK": ["+2", "+1", "−2", "−4"], "r²SCAN": ["+1", "0", "−2"]}, "passivated": {"HSE06": ["+3", "+1", "−1", "−3"], "HISS": ["+3", "+1", "−1", "−3"], "TASK": ["+1", "−3"], "r²SCAN": ["+1", "−1"]}}, "charge_transition_levels_eV": {"bare": {"+2/+1": {"HSE06": 1.01, "HISS": 1.66, "TASK": 0.15, "r²SCAN": -0.09}, "+1/0": {"HSE06": 1.64, "HISS": 1.9, "TASK": 1.62, "r²SCAN": 0.73}, "0/−1, which are never the lowest together in HSE06": {"HSE06": 2.36, "HISS": 2.78, "TASK": 1.03, "r²SCAN": 1.38}, "0/−2": {"r²SCAN": 1.2}, "−1/−2, which are never the lowest together in HSE06": {"r²SCAN": 1.02}, "−2/−3, which are never the lowest together in HSE06": {"HSE06": 3.77, "HISS": 4.23, "TASK": 2.1, "r²SCAN": 2.76}, "−2/−4": {"HISS": 3.28, "TASK": 1.52, "r²SCAN": 1.8}, "−3/−4, which are never the lowest together in HSE06": {"HSE06": 1.72, "HISS": 2.32, "TASK": 0.94, "r²SCAN": 0.85}}, "passivated": {"+3/+2, which are never the lowest together in HSE06": {"HSE06": 0.36, "HISS": 0.87, "TASK": -0.93, "r²SCAN": -0.7}, "+3/+1": {"HSE06": 0.13, "HISS": 0.58, "r²SCAN": -0.78}, "+2/+1, which are never the lowest together in HSE06": {"HSE06": -0.11, "HISS": 0.29, "TASK": -1.51, "r²SCAN": -0.87}, "+1/0, which are never the lowest together in HSE06": {"HSE06": 2.41, "HISS": 2.86, "TASK": 2.59, "r²SCAN": 1.19}, "+1/−1": {"HSE06": 2.17, "HISS": 2.57, "TASK": 1.91, "r²SCAN": 1.13}, "−1/−2, which are never the lowest together in HSE06": {"HSE06": 3.44, "HISS": 3.92, "TASK": 2.31}, "−1/−3": {"HSE06": 2.43, "HISS": 2.88, "TASK": 1.46, "r²SCAN": 1.55}, "−2/−3, which are never the lowest together in HSE06": {"HSE06": 1.42, "HISS": 1.83, "TASK": 0.61}}}, "agreement_of_the_functionals": {"spread_of_the_binding_energy_at_mid-gap": "0.44 eV, or 8% of HSE06's binding energy", "all_give_the_reaction_with_the_elements_one_sign": true}, "bare_at_mid-gap_in_HSE06": [{"charge": "+1", "net_spin_moment_mu_B": 1, "atoms": [{"atom": "O107", "bonds_angstrom": {"O194": 1.221, "O200": 1.527}, "bond_angles_degrees": [110.8], "iao_charge": 0.18, "iao_charge_in_the_clean_stack": -0.91}, {"atom": "O200", "bonds_angstrom": {"O107": 1.527, "Si144": 1.665}, "bond_angles_degrees": [108.3], "iao_charge": -0.55, "iao_charge_in_the_clean_stack": -0.92}, {"atom": "O194", "bonds_angstrom": {"O107": 1.221}, "iao_charge": -0.08, "iao_charge_in_the_clean_stack": -0.96}, {"atom": "O105", "bonds_angstrom": {"Si174": 1.654, "Zn56": 1.943, "In30": 2.238}, "bond_angles_degrees": [106.0, 110.6, 117.7], "iao_charge": -0.98, "iao_charge_in_the_clean_stack": -0.95}, {"atom": "Ga1", "bonds_angstrom": {"O67": 1.84, "O241": 1.852, "O65": 1.879, "O245": 1.882}, "bond_angles_degrees": [88.2, 89.5, 104.3, 108.1, 134.2, 141.0], "iao_charge": 1.14, "iao_charge_in_the_clean_stack": 1.12}, {"atom": "In30", "bonds_angstrom": {"O127": 2.054, "O123": 2.107, "O176": 2.165, "O105": 2.238}, "bond_angles_degrees": [80.6, 100.7, 105.9, 110.9, 118.8, 138.2], "iao_charge": 1.33, "iao_charge_in_the_clean_stack": 1.3}, {"atom": "O202", "bonds_angstrom": {"Si157": 1.623, "Zn49": 2.043, "In25": 2.117}, "bond_angles_degrees": [99.7, 112.6, 147.2], "iao_charge": -1.0, "iao_charge_in_the_clean_stack": -0.91}, {"atom": "In36", "bonds_angstrom": {"O243": 2.077, "O209": 2.079, "O63": 2.127, "O66": 2.197, "O85": 2.206}, "iao_charge": 1.26, "iao_charge_in_the_clean_stack": 1.23}], "distances_across_the_defect_angstrom": {"O107–O194": 1.22, "O107–O200": 1.53, "O200–O194": 2.27, "O200–O105": 2.89, "O194–O105": 3.28, "O107–O105": 3.34}, "new_bonds_angstrom": {"Ga9–O231": 2.18, "In30–O105": 2.24, "In37–O130": 2.21, "Zn49–O61": 2.07, "Zn49–O202": 2.04, "Zn54–O108": 2.29, "O107–O194": 1.22, "O107–O200": 1.53}, "broken_bonds_angstrom": {"Ga1–O194": 6.7, "In30–O107": 4.29, "In30–O202": 2.77, "In36–O130": 2.87, "Zn49–O100": 3.03, "Zn49–O178": 2.83, "Zn54–O61": 2.96, "Zn56–O194": 5.08}, "largest_move_of_a_host_atom_angstrom": {"within 5 Å": 4.5, "beyond": 0.89}, "hirshfeld_spins": {"O194": 0.61, "O107": 0.39}, "hyperfine_couplings_MHz": [{"atom": "O194", "isotope": "O-17", "isotropic": -49.4, "principal_values": [-267.1, 51.4, 67.4]}, {"atom": "O107", "isotope": "O-17", "isotropic": -24.3, "principal_values": [-173.2, 42.0, 58.2]}, {"atom": "O200", "isotope": "O-17", "isotropic": 4.6, "principal_values": [-12.2, 2.8, 23.3]}, {"atom": "Si144", "isotope": "Si-29", "isotropic": -6.8, "principal_values": [-8.5, -6.1, -5.9]}], "localised_orbitals": [{"eV": -0.66, "spin": "up", "filling": 1.0, "share_on_the_near_atoms": 0.76, "largest_shares": {"O194": 0.29, "O107": 0.27, "O200": 0.14}}, {"eV": 3.82, "spin": "down", "filling": 0.0, "share_on_the_near_atoms": 0.75, "largest_shares": {"O194": 0.41, "O107": 0.26}}, {"eV": 5.33, "spin": "up", "filling": 0.0, "share_on_the_near_atoms": 0.83, "largest_shares": {"O200": 0.33, "O107": 0.32, "O194": 0.1}}, {"eV": 5.53, "spin": "down", "filling": 0.0, "share_on_the_near_atoms": 0.43, "largest_shares": {"O107": 0.16, "O200": 0.15, "O194": 0.06}}], "included_correction_for_periodic_images_eV": 0.16}], "passivated_in_HSE06": [{"charge": "+3", "net_spin_moment_mu_B": 2, "atoms": [{"atom": "H246", "bonds_angstrom": {"O123": 0.995}, "iao_charge": 0.36}, {"atom": "O107", "bonds_angstrom": {"O105": 1.46, "Si174": 1.673}, "bond_angles_degrees": [108.7], "iao_charge": -0.49, "iao_charge_in_the_clean_stack": -0.91}, {"atom": "O200", "bonds_angstrom": {"O194": 1.192}, "iao_charge": 0.0, "iao_charge_in_the_clean_stack": -0.92}, {"atom": "O194", "bonds_angstrom": {"O200": 1.192}, "iao_charge": 0.02, "iao_charge_in_the_clean_stack": -0.96}, {"atom": "O105", "bonds_angstrom": {"O107": 1.46, "Zn56": 1.986, "In30": 2.219}, "bond_angles_degrees": [87.7, 129.8, 131.3], "iao_charge": -0.56, "iao_charge_in_the_clean_stack": -0.95}, {"atom": "Ga1", "bonds_angstrom": {"O67": 1.844, "O241": 1.85, "O65": 1.873, "O245": 1.894}, "bond_angles_degrees": [86.4, 89.7, 104.3, 108.6, 134.9, 141.8], "iao_charge": 1.15, "iao_charge_in_the_clean_stack": 1.12}, {"atom": "In30", "bonds_angstrom": {"O127": 2.045, "O176": 2.1, "O123": 2.2, "O105": 2.219, "O202": 2.407}, "iao_charge": 1.34, "iao_charge_in_the_clean_stack": 1.3}, {"atom": "In36", "bonds_angstrom": {"O209": 2.072, "O63": 2.119, "O243": 2.185, "O85": 2.185, "O66": 2.251}, "iao_charge": 1.25, "iao_charge_in_the_clean_stack": 1.23}], "distances_across_the_defect_angstrom": {"O200–O194": 1.19, "O107–O105": 1.46, "O107–O200": 3.41, "O107–O194": 3.63, "O200–O105": 4.55, "O194–O105": 4.79}, "new_bonds_angstrom": {"Ga9–O231": 2.16, "In30–O105": 2.22, "In37–O130": 2.27, "Zn49–O61": 2.09, "Zn49–O202": 2.17, "Zn54–O108": 2.23, "O80–Si144": 1.76, "O105–O107": 1.46, "O107–Si174": 1.67, "O123–H246": 0.99, "O194–O200": 1.19}, "broken_bonds_angstrom": {"Ga1–O194": 7.14, "In30–O107": 3.35, "In36–O130": 2.58, "Zn49–O100": 2.92, "Zn49–O178": 2.89, "Zn54–O61": 3.03, "Zn56–O194": 5.71, "O105–Si174": 2.55, "Si144–O200": 4.37}, "largest_move_of_a_host_atom_angstrom": {"within 5 Å": 5.22, "beyond": 0.6}, "hirshfeld_spins": {"O194": 1.0, "O200": 0.98}, "hyperfine_couplings_MHz": [{"atom": "O194", "isotope": "O-17", "isotropic": -40.7, "principal_values": [-90.1, -88.4, 56.3]}, {"atom": "O200", "isotope": "O-17", "isotropic": -40.4, "principal_values": [-89.2, -86.8, 54.7]}, {"atom": "O197", "isotope": "O-17", "isotropic": -0.5, "principal_values": [-1.3, -0.2, -0.1]}, {"atom": "O206", "isotope": "O-17", "isotropic": -0.2, "principal_values": [-0.8, 0.0, 0.1]}], "localised_orbitals": [{"eV": -1.02, "spin": "up", "filling": 1.0, "share_on_the_near_atoms": 0.97, "largest_shares": {"O194": 0.48, "O200": 0.48}}, {"eV": -1.0, "spin": "up", "filling": 1.0, "share_on_the_near_atoms": 0.98, "largest_shares": {"O194": 0.49, "O200": 0.49}}, {"eV": 4.22, "spin": "down", "filling": 0.0, "share_on_the_near_atoms": 0.96, "largest_shares": {"O194": 0.48, "O200": 0.47}}, {"eV": 4.26, "spin": "down", "filling": 0.0, "share_on_the_near_atoms": 0.93, "largest_shares": {"O194": 0.47, "O200": 0.46}}], "included_correction_for_periodic_images_eV": 1.15}, {"charge": "+2", "net_spin_moment_mu_B": 1, "atoms": [{"atom": "H246", "bonds_angstrom": {"O105": 0.997}, "iao_charge": 0.41}, {"atom": "O107", "bonds_angstrom": {"O194": 1.172}, "iao_charge": 0.12, "iao_charge_in_the_clean_stack": -0.91}, {"atom": "O200", "bonds_angstrom": {"Si144": 1.665}, "iao_charge": -0.6, "iao_charge_in_the_clean_stack": -0.92}, {"atom": "O194", "bonds_angstrom": {"O107": 1.172}, "iao_charge": 0.11, "iao_charge_in_the_clean_stack": -0.96}, {"atom": "O105", "bonds_angstrom": {"H246": 0.997, "Si174": 1.672, "Zn56": 1.966}, "bond_angles_degrees": [110.8, 123.8, 124.9], "iao_charge": -0.91, "iao_charge_in_the_clean_stack": -0.95}, {"atom": "Ga1", "bonds_angstrom": {"O67": 1.838, "O241": 1.85, "O65": 1.862, "O245": 1.869}, "bond_angles_degrees": [86.7, 90.0, 103.9, 112.6, 129.4, 140.5], "iao_charge": 1.14, "iao_charge_in_the_clean_stack": 1.12}, {"atom": "In30", "bonds_angstrom": {"O127": 2.043, "O123": 2.051, "O176": 2.059, "O202": 2.22}, "bond_angles_degrees": [71.6, 83.3, 106.5, 114.2, 114.8, 129.4], "iao_charge": 1.33, "iao_charge_in_the_clean_stack": 1.3}, {"atom": "In36", "bonds_angstrom": {"O209": 2.062, "O243": 2.095, "O63": 2.124, "O66": 2.177, "O85": 2.181}, "iao_charge": 1.25, "iao_charge_in_the_clean_stack": 1.23}], "distances_across_the_defect_angstrom": {"O107–O194": 1.17, "O200–O194": 2.09, "O200–O105": 2.58, "O107–O200": 2.79, "O194–O105": 3.46, "O107–O105": 4.01}, "new_bonds_angstrom": {"Ga9–O231": 2.16, "In26–O234": 2.49, "In37–O130": 2.24, "Zn49–O61": 2.09, "Zn49–O202": 2.25, "Zn54–O108": 2.27, "O105–H246": 1.0, "O107–O194": 1.17}, "broken_bonds_angstrom": {"Ga1–O194": 6.66, "In30–O107": 6.38, "In36–O130": 2.8, "Zn49–O100": 2.77, "Zn49–O178": 2.85, "Zn54–O61": 3.04, "Zn56–O194": 5.27}, "largest_move_of_a_host_atom_angstrom": {"within 5 Å": 4.63, "beyond": 0.66}, "hirshfeld_spins": {"O107": 0.94, "O194": 0.74, "O200": -0.64}, "hyperfine_couplings_MHz": [{"atom": "O200", "isotope": "O-17", "isotropic": 51.0, "principal_values": [-58.3, -56.1, 267.3]}, {"atom": "O107", "isotope": "O-17", "isotropic": -76.4, "principal_values": [-201.5, -139.8, 112.2]}, {"atom": "O194", "isotope": "O-17", "isotropic": 7.4, "principal_values": [-120.0, -18.1, 160.4]}, {"atom": "Si144", "isotope": "Si-29", "isotropic": -27.1, "principal_values": [-29.1, -27.3, -24.8]}], "localised_orbitals": [{"eV": 1.62, "spin": "up", "filling": 0.0, "share_on_the_near_atoms": 0.98, "largest_shares": {"O200": 0.63, "O194": 0.18}}, {"eV": 3.14, "spin": "down", "filling": 0.0, "share_on_the_near_atoms": 0.98, "largest_shares": {"O107": 0.49, "O194": 0.45}}, {"eV": 3.22, "spin": "down", "filling": 0.0, "share_on_the_near_atoms": 0.98, "largest_shares": {"O107": 0.51, "O194": 0.45}}], "included_correction_for_periodic_images_eV": 0.5}, {"charge": "+1", "net_spin_moment_mu_B": 2, "atoms": [{"atom": "H246", "bonds_angstrom": {"O200": 0.957}, "iao_charge": 0.41}, {"atom": "O107", "bonds_angstrom": {"O194": 1.191}, "iao_charge": 0.03, "iao_charge_in_the_clean_stack": -0.91}, {"atom": "O200", "bonds_angstrom": {"H246": 0.957, "Si144": 1.623}, "bond_angles_degrees": [122.6], "iao_charge": -0.85, "iao_charge_in_the_clean_stack": -0.92}, {"atom": "O194", "bonds_angstrom": {"O107": 1.191}, "iao_charge": 0.0, "iao_charge_in_the_clean_stack": -0.96}, {"atom": "O105", "bonds_angstrom": {"Si174": 1.659, "Zn56": 1.955, "In30": 2.299}, "bond_angles_degrees": [105.1, 108.3, 115.7], "iao_charge": -0.99, "iao_charge_in_the_clean_stack": -0.95}, {"atom": "Ga1", "bonds_angstrom": {"O67": 1.84, "O241": 1.849, "O65": 1.881, "O245": 1.881}, "bond_angles_degrees": [88.2, 89.4, 104.8, 108.2, 134.1, 140.4], "iao_charge": 1.14, "iao_charge_in_the_clean_stack": 1.12}, {"atom": "In30", "bonds_angstrom": {"O127": 2.053, "O123": 2.099, "O176": 2.156, "O105": 2.299}, "bond_angles_degrees": [81.0, 101.3, 105.6, 110.3, 118.6, 138.0], "iao_charge": 1.34, "iao_charge_in_the_clean_stack": 1.3}, {"atom": "O202", "bonds_angstrom": {"Si157": 1.624, "Zn49": 2.043, "In25": 2.115}, "bond_angles_degrees": [99.7, 112.3, 147.4], "iao_charge": -1.0, "iao_charge_in_the_clean_stack": -0.91}], "distances_across_the_defect_angstrom": {"O107–O194": 1.19, "O200–O105": 2.88, "O200–O194": 3.19, "O107–O200": 3.41, "O194–O105": 4.31, "O107–O105": 4.87}, "new_bonds_angstrom": {"Ga9–O231": 2.2, "In30–O105": 2.3, "In37–O130": 2.22, "Zn49–O61": 2.07, "Zn49–O202": 2.04, "Zn54–O108": 2.29, "O107–O194": 1.19, "O200–H246": 0.96}, "broken_bonds_angstrom": {"Ga1–O194": 6.48, "In30–O107": 6.39, "In30–O202": 2.77, "In36–O130": 2.87, "Zn49–O100": 3.02, "Zn49–O178": 2.83, "Zn54–O61": 2.95, "Zn56–O194": 5.15}, "largest_move_of_a_host_atom_angstrom": {"within 5 Å": 4.93, "beyond": 0.87}, "hirshfeld_spins": {"O107": 1.0, "O194": 0.97}, "hyperfine_couplings_MHz": [{"atom": "O107", "isotope": "O-17", "isotropic": -41.0, "principal_values": [-90.8, -88.2, 56.2]}, {"atom": "O194", "isotope": "O-17", "isotropic": -40.4, "principal_values": [-88.9, -86.6, 54.2]}, {"atom": "H246", "isotope": "H-1", "isotropic": -0.1, "principal_values": [-3.3, -3.0, 6.1]}, {"atom": "Si164", "isotope": "Si-29", "isotropic": 0.0, "principal_values": [-0.6, 0.3, 0.3]}], "localised_orbitals": [{"eV": -0.58, "spin": "up", "filling": 1.0, "share_on_the_near_atoms": 0.57, "largest_shares": {"O107": 0.28, "O194": 0.28, "O211": 0.11, "O134": 0.05}}, {"eV": -0.56, "spin": "up", "filling": 1.0, "share_on_the_near_atoms": 0.36, "largest_shares": {"O194": 0.18, "O107": 0.18, "O211": 0.13, "O134": 0.05}}, {"eV": -0.56, "spin": "up", "filling": 1.0, "share_on_the_near_atoms": 0.79, "largest_shares": {"O107": 0.39, "O194": 0.39}}, {"eV": 4.66, "spin": "down", "filling": 0.0, "share_on_the_near_atoms": 0.95, "largest_shares": {"O107": 0.47, "O194": 0.46}}, {"eV": 4.67, "spin": "down", "filling": 0.0, "share_on_the_near_atoms": 0.95, "largest_shares": {"O107": 0.48, "O194": 0.46}}], "included_correction_for_periodic_images_eV": 0.15, "near_atoms_angstrom": {"H246": [-0.1, 0.04, 0.68], "O200": [-0.92, -0.35, 1.0], "O105": [0.81, -0.56, -1.3], "Si144": [-2.08, 0.52, 1.72], "Si174": [2.24, -1.35, -1.03], "Zn56": [1.25, 0.92, -2.49], "In30": [-0.71, -2.09, -2.11], "O194": [1.42, 1.06, 2.65], "O137": [-2.71, 1.59, 0.7], "O116": [3.18, -0.8, 0.16], "O244": [1.76, -2.85, -0.65], "O191": [-1.49, 1.3, 3.03], "O107": [1.36, 0.21, 3.48], "O67": [0.21, 2.54, -2.83], "O176": [-2.37, -0.93, -2.84], "O101": [-3.25, -0.58, 1.98], "O135": [-3.66, -1.1, -0.58], "Ga1": [-1.6, 2.87, -2.79], "O123": [0.77, -2.27, -3.59], "O241": [-3.08, 2.61, -1.71], "O127": [-1.66, -3.79, -1.46], "O65": [-2.42, 1.82, -4.13], "O245": [-1.2, 4.7, -2.63], "O202": [-1.45, -4.01, -3.97], "Si157": [-1.96, -4.83, -2.66], "In25": [0.61, -4.33, -4.36], "Zn49": [-1.95, -2.91, -5.61]}}, {"charge": "0", "net_spin_moment_mu_B": 1, "atoms": [{"atom": "H246", "bonds_angstrom": {"O200": 0.979}, "iao_charge": 0.4}, {"atom": "O107", "bonds_angstrom": {"O194": 1.292, "Zn56": 2.19, "In30": 2.267}, "bond_angles_degrees": [107.3, 117.9, 133.3], "iao_charge": -0.28, "iao_charge_in_the_clean_stack": -0.91}, {"atom": "O200", "bonds_angstrom": {"H246": 0.979, "Si144": 1.596}, "bond_angles_degrees": [135.0], "iao_charge": -0.87, "iao_charge_in_the_clean_stack": -0.92}, {"atom": "O194", "bonds_angstrom": {"O107": 1.292, "Ga1": 2.106}, "bond_angles_degrees": [116.1], "iao_charge": -0.17, "iao_charge_in_the_clean_stack": -0.96}, {"atom": "O105", "bonds_angstrom": {"Si174": 1.591, "Zn56": 1.923}, "bond_angles_degrees": [107.7], "iao_charge": -1.06, "iao_charge_in_the_clean_stack": -0.95}, {"atom": "Zn49", "bonds_angstrom": {"O203": 1.924, "O226": 2.01, "O61": 2.091, "O202": 2.1}, "bond_angles_degrees": [80.7, 91.2, 94.1, 106.7, 129.4, 137.3], "iao_charge": 1.54, "iao_charge_in_the_clean_stack": 1.52}, {"atom": "O100", "bonds_angstrom": {"Ga20": 1.826, "Ga2": 1.985, "Ga13": 2.022}, "bond_angles_degrees": [93.3, 107.3, 140.6], "iao_charge": -0.82, "iao_charge_in_the_clean_stack": -0.9}, {"atom": "O178", "bonds_angstrom": {"Ga11": 1.853, "Zn41": 1.909, "In24": 2.058}, "bond_angles_degrees": [104.1, 122.4, 129.3], "iao_charge": -0.99, "iao_charge_in_the_clean_stack": -1.03}], "distances_across_the_defect_angstrom": {"O107–O194": 1.29, "O107–O105": 2.62, "O200–O105": 2.68, "O200–O194": 2.88, "O107–O200": 3.08, "O194–O105": 3.25}, "new_bonds_angstrom": {"Ga9–O231": 2.18, "In37–O130": 2.27, "Zn49–O61": 2.09, "Zn49–O202": 2.1, "Zn56–O107": 2.19, "O107–O194": 1.29, "O200–H246": 0.98}, "broken_bonds_angstrom": {"Zn49–O100": 3.04, "Zn49–O178": 2.79, "Zn54–O61": 2.95, "Zn56–O194": 2.86}, "largest_move_of_a_host_atom_angstrom": {"within 5 Å": 2.07, "beyond": 0.85}, "hirshfeld_spins": {"O194": 0.51, "O107": 0.42}, "hyperfine_couplings_MHz": [{"atom": "O194", "isotope": "O-17", "isotropic": -48.4, "principal_values": [-238.2, 43.3, 49.6]}, {"atom": "O107", "isotope": "O-17", "isotropic": -48.7, "principal_values": [-207.9, 27.4, 34.4]}, {"atom": "Ga1", "isotope": "Ga-69", "isotropic": -27.8, "principal_values": [-29.5, -28.8, -25.0]}, {"atom": "O105", "isotope": "O-17", "isotropic": -5.4, "principal_values": [-14.1, -1.2, -1.0]}], "localised_orbitals": [{"eV": -0.35, "spin": "down", "filling": 1.0, "share_on_the_near_atoms": 0.38, "largest_shares": {"O105": 0.26, "O134": 0.04}}, {"eV": -0.25, "spin": "up", "filling": 1.0, "share_on_the_near_atoms": 0.7, "largest_shares": {"O105": 0.34, "O107": 0.12, "O194": 0.11}}, {"eV": -0.02, "spin": "up", "filling": 1.0, "share_on_the_near_atoms": 0.44, "largest_shares": {"O194": 0.13, "O107": 0.13, "O188": 0.1, "O105": 0.08}}, {"eV": 0.25, "spin": "down", "filling": 1.0, "share_on_the_near_atoms": 0.87, "largest_shares": {"O194": 0.34, "O107": 0.29, "O105": 0.06}}, {"eV": 3.45, "spin": "down", "filling": 0.0, "share_on_the_near_atoms": 0.96, "largest_shares": {"O194": 0.48, "O107": 0.4}}], "included_correction_for_periodic_images_eV": 0.0}, {"charge": "−1", "net_spin_moment_mu_B": 0, "atoms": [{"atom": "H246", "bonds_angstrom": {"O200": 0.985}, "iao_charge": 0.4}, {"atom": "O107", "bonds_angstrom": {"O194": 1.444, "Ga11": 1.921, "Ga1": 2.139}, "bond_angles_degrees": [102.6, 116.2, 141.0], "iao_charge": -0.4, "iao_charge_in_the_clean_stack": -0.91}, {"atom": "O200", "bonds_angstrom": {"H246": 0.985, "Si144": 1.593}, "bond_angles_degrees": [134.0], "iao_charge": -0.88, "iao_charge_in_the_clean_stack": -0.92}, {"atom": "O194", "bonds_angstrom": {"O107": 1.444, "Zn56": 2.074, "In30": 2.246}, "bond_angles_degrees": [116.3, 118.9, 123.6], "iao_charge": -0.52, "iao_charge_in_the_clean_stack": -0.96}, {"atom": "O105", "bonds_angstrom": {"Si174": 1.602, "Zn56": 1.925}, "bond_angles_degrees": [112.2], "iao_charge": -1.05, "iao_charge_in_the_clean_stack": -0.95}, {"atom": "Ga1", "bonds_angstrom": {"O65": 1.863, "O67": 1.893, "O241": 1.919, "O245": 1.926, "O107": 2.139}, "iao_charge": 1.11, "iao_charge_in_the_clean_stack": 1.12}, {"atom": "Ga11", "bonds_angstrom": {"O61": 1.832, "O178": 1.858, "O107": 1.921, "O205": 1.953, "O176": 2.135}, "iao_charge": 1.02, "iao_charge_in_the_clean_stack": 1.05}, {"atom": "O65", "bonds_angstrom": {"Ga1": 1.863, "In22": 2.171, "In32": 2.273, "In26": 2.403}, "bond_angles_degrees": [83.2, 98.1, 104.9, 120.0, 125.3, 126.9], "iao_charge": -0.8, "iao_charge_in_the_clean_stack": -0.79}], "distances_across_the_defect_angstrom": {"O107–O194": 1.44, "O200–O105": 2.62, "O194–O105": 2.82, "O200–O194": 4.06, "O107–O105": 4.07, "O107–O200": 4.89}, "new_bonds_angstrom": {"Ga1–O107": 2.14, "Ga9–O231": 2.13, "Ga11–O107": 1.92, "In26–O65": 2.4, "In30–O194": 2.25, "In31–O220": 2.42, "In32–O65": 2.27, "In37–O130": 2.26, "Zn49–O61": 2.11, "Zn49–O202": 2.06, "Zn54–O108": 2.24, "O107–O194": 1.44, "O200–H246": 0.99}, "broken_bonds_angstrom": {"Ga1–O194": 3.06, "Ga11–O65": 3.44, "In22–O220": 3.53, "In30–O107": 3.27, "Zn49–O100": 2.93, "Zn49–O178": 2.85, "Zn54–O61": 2.81}, "largest_move_of_a_host_atom_angstrom": {"within 5 Å": 3.88, "beyond": 1.45}, "localised_orbitals": [{"eV": 0.32, "spin": "both", "filling": 1.0, "share_on_the_near_atoms": 0.45, "largest_shares": {"O194": 0.19, "O107": 0.08, "O188": 0.07, "O220": 0.07}}, {"eV": 0.52, "spin": "both", "filling": 1.0, "share_on_the_near_atoms": 0.81, "largest_shares": {"O194": 0.37, "O107": 0.35, "O130": 0.06}}], "included_correction_for_periodic_images_eV": -0.05}, {"charge": "−2", "net_spin_moment_mu_B": 1, "atoms": [{"atom": "H246", "bonds_angstrom": {"O127": 0.971}, "iao_charge": 0.41}, {"atom": "O107", "bonds_angstrom": {"Zn56": 1.926, "Ga1": 1.998, "In30": 2.246}, "bond_angles_degrees": [100.8, 119.6, 135.5], "iao_charge": -0.63, "iao_charge_in_the_clean_stack": -0.91}, {"atom": "O200", "bonds_angstrom": {"Si144": 1.571, "Zn56": 1.807}, "bond_angles_degrees": [133.1], "iao_charge": -1.11, "iao_charge_in_the_clean_stack": -0.92}, {"atom": "O194", "bonds_angstrom": {"Ga11": 1.91, "Ga1": 1.968, "Ga14": 2.118, "In30": 2.226}, "bond_angles_degrees": [92.8, 98.4, 99.3, 99.7, 102.4, 154.3], "iao_charge": -0.73, "iao_charge_in_the_clean_stack": -0.96}, {"atom": "O105", "bonds_angstrom": {"Si174": 1.578, "Zn56": 1.777}, "bond_angles_degrees": [123.0], "iao_charge": -1.1, "iao_charge_in_the_clean_stack": -0.95}, {"atom": "Ga1", "bonds_angstrom": {"O67": 1.827, "O65": 1.92, "O194": 1.968, "O241": 1.991, "O107": 1.998}, "iao_charge": 1.13, "iao_charge_in_the_clean_stack": 1.12}, {"atom": "O245", "bonds_angstrom": {"Si157": 1.591, "Zn52": 2.016, "In25": 2.185}, "bond_angles_degrees": [85.4, 111.3, 143.3], "iao_charge": -1.0, "iao_charge_in_the_clean_stack": -0.96}, {"atom": "Ga5", "bonds_angstrom": {"O72": 1.834, "O221": 1.865, "O224": 1.891, "O203": 1.894}, "bond_angles_degrees": [86.8, 102.4, 109.6, 110.3, 118.0, 122.9], "iao_charge": 1.06, "iao_charge_in_the_clean_stack": 1.07}], "distances_across_the_defect_angstrom": {"O107–O194": 2.36, "O107–O200": 2.88, "O200–O105": 3.2, "O107–O105": 3.33, "O194–O105": 4.73, "O200–O194": 5.21}, "new_bonds_angstrom": {"Ga1–O107": 2.0, "Ga9–O231": 2.07, "Ga11–O194": 1.91, "Ga14–O194": 2.12, "Ga18–O188": 2.08, "In25–O245": 2.18, "In28–O212": 2.22, "In30–O194": 2.23, "In32–O65": 2.3, "In37–O63": 2.49, "In37–O130": 2.1, "In39–O88": 2.21, "In40–O224": 2.39, "Zn49–O61": 2.17, "Zn49–O202": 2.03, "Zn56–O107": 1.93, "Zn56–O200": 1.81, "O127–H246": 0.97}, "broken_bonds_angstrom": {"Ga1–O245": 4.11, "Ga5–O69": 2.57, "Ga7–O68": 3.13, "Ga9–O121": 2.38, "Ga11–O176": 2.7, "In22–O220": 3.21, "In25–O202": 3.07, "In26–O79": 3.09, "In28–O223": 3.04, "In32–O237": 2.61, "In37–O188": 2.56, "In40–O88": 3.13, "Zn49–O100": 2.43, "Zn56–O63": 3.95, "Zn56–O67": 3.87, "Zn56–O130": 4.91, "Zn56–O194": 3.98, "Zn60–O62": 3.2}, "largest_move_of_a_host_atom_angstrom": {"within 5 Å": 2.75, "beyond": 0.87}, "hirshfeld_spins": {"O107": 0.69, "O194": 0.17}, "hyperfine_couplings_MHz": [{"atom": "O107", "isotope": "O-17", "isotropic": -45.4, "principal_values": [-273.7, 66.8, 70.6]}, {"atom": "O194", "isotope": "O-17", "isotropic": -30.1, "principal_values": [-93.3, 1.4, 1.7]}, {"atom": "Ga11", "isotope": "Ga-69", "isotropic": -35.5, "principal_values": [-39.2, -38.5, -28.9]}, {"atom": "Zn56", "isotope": "Zn-67", "isotropic": -27.6, "principal_values": [-35.0, -25.0, -22.7]}], "localised_orbitals": [{"eV": 2.41, "spin": "down", "filling": 0.0, "share_on_the_near_atoms": 0.91, "largest_shares": {"O107": 0.64, "O194": 0.15}}], "included_correction_for_periodic_images_eV": 0.16}, {"charge": "−3", "net_spin_moment_mu_B": 0, "atoms": [{"atom": "H246", "bonds_angstrom": {"O127": 0.969}, "iao_charge": 0.41}, {"atom": "O107", "bonds_angstrom": {"Zn56": 1.873, "Ga1": 1.875, "In30": 2.096}, "bond_angles_degrees": [98.7, 119.0, 132.9], "iao_charge": -0.99, "iao_charge_in_the_clean_stack": -0.91}, {"atom": "O200", "bonds_angstrom": {"Si144": 1.562, "Zn56": 1.84}, "bond_angles_degrees": [123.8], "iao_charge": -1.12, "iao_charge_in_the_clean_stack": -0.92}, {"atom": "O194", "bonds_angstrom": {"Ga11": 1.838, "Ga1": 1.985, "Ga14": 2.011, "In30": 2.24}, "bond_angles_degrees": [90.9, 94.8, 101.8, 103.1, 103.7, 150.8], "iao_charge": -0.79, "iao_charge_in_the_clean_stack": -0.96}, {"atom": "O105", "bonds_angstrom": {"Si174": 1.569, "Zn56": 1.805}, "bond_angles_degrees": [125.3], "iao_charge": -1.11, "iao_charge_in_the_clean_stack": -0.95}, {"atom": "Ga1", "bonds_angstrom": {"O67": 1.85, "O107": 1.875, "O65": 1.974, "O194": 1.985, "O241": 2.11}, "iao_charge": 1.12, "iao_charge_in_the_clean_stack": 1.12}, {"atom": "O245", "bonds_angstrom": {"Si157": 1.594, "Zn52": 2.011, "In25": 2.192}, "bond_angles_degrees": [85.4, 111.4, 143.1], "iao_charge": -1.01, "iao_charge_in_the_clean_stack": -0.96}, {"atom": "Ga4", "bonds_angstrom": {"O237": 1.812, "O121": 1.828, "O234": 1.884, "O79": 1.918}, "bond_angles_degrees": [88.5, 91.9, 100.1, 103.2, 131.7, 132.5], "iao_charge": 1.08, "iao_charge_in_the_clean_stack": 1.07}], "distances_across_the_defect_angstrom": {"O107–O194": 2.6, "O107–O200": 3.04, "O200–O105": 3.15, "O107–O105": 3.3, "O194–O105": 4.78, "O200–O194": 5.6}, "new_bonds_angstrom": {"Ga1–O107": 1.87, "Ga9–O231": 2.07, "Ga11–O194": 1.84, "Ga14–O194": 2.01, "Ga18–O188": 2.07, "In25–O245": 2.19, "In28–O212": 2.22, "In30–O194": 2.24, "In32–O65": 2.18, "In37–O63": 2.42, "In37–O130": 2.09, "In39–O88": 2.19, "In40–O224": 2.3, "Zn49–O61": 2.1, "Zn49–O202": 2.01, "Zn56–O107": 1.87, "Zn56–O200": 1.84, "O127–H246": 0.97}, "broken_bonds_angstrom": {"Ga1–O245": 4.3, "Ga4–O74": 2.33, "Ga5–O69": 2.62, "Ga7–O68": 3.16, "Ga9–O121": 2.43, "Ga11–O176": 2.64, "In22–O220": 3.28, "In25–O202": 3.11, "In26–O79": 3.13, "In28–O223": 3.05, "In32–O237": 3.03, "In35–O119": 2.72, "In37–O188": 2.61, "In40–O88": 3.17, "Zn49–O100": 2.55, "Zn50–O78": 2.47, "Zn56–O63": 4.1, "Zn56–O67": 3.91, "Zn56–O130": 5.02, "Zn56–O194": 4.11, "Zn60–O62": 3.2}, "largest_move_of_a_host_atom_angstrom": {"within 5 Å": 2.85, "beyond": 0.89}, "localised_orbitals": [{"eV": 1.08, "spin": "both", "filling": 1.0, "share_on_the_near_atoms": 0.57, "largest_shares": {"O107": 0.34, "O105": 0.09, "O176": 0.05, "O188": 0.05}}, {"eV": 1.31, "spin": "both", "filling": 1.0, "share_on_the_near_atoms": 0.56, "largest_shares": {"O105": 0.27, "O200": 0.09, "O107": 0.08, "Zn56": 0.08}}], "included_correction_for_periodic_images_eV": 0.6}], "hydrogen's_vibrations_in_r²SCAN": {"charge": "+1", "stretches_with_only_that_bond's_atoms_moving_per_cm": [{"bond": "O200–H246", "length_angstrom": 0.96, "with_H": {"harmonic": 3839, "anharmonic_fundamental": 3668}, "with_D": {"harmonic": 2795, "anharmonic_fundamental": 2703}}], "harmonic_modes_of_its_H_with_all_other_atoms_held_per_cm": [277, 784, 3727], "their_zero_point_energy_eV": {"H": 0.297, "D": 0.21}}, "higher_forms_with_the_passivant": {"charge +3": {"HSE06": [{"eV_higher": 0.07, "net_spin_moment_mu_B": 2, "new_bonds_angstrom": {"Ga9–O231": 2.15, "In26–O234": 2.47, "In37–O130": 2.27, "Zn49–O61": 2.08, "Zn49–O202": 2.19, "Zn54–O108": 2.25, "O80–Si144": 1.76, "O105–O107": 1.44, "O123–H246": 0.98, "O194–O200": 1.19}, "broken_bonds_angstrom": {"Ga1–O194": 6.99, "In36–O130": 2.63, "Zn49–O100": 2.95, "Zn49–O178": 2.88, "Zn54–O61": 2.98, "Zn56–O194": 5.63, "Si144–O200": 4.27}}], "r²SCAN": [{"eV_higher": 0.11, "net_spin_moment_mu_B": 2, "new_bonds_angstrom": {"Ga9–O231": 2.11, "In26–O234": 2.49, "In30–O105": 2.22, "In30–O184": 2.42, "In30–O244": 2.41, "Zn49–O61": 2.08, "Zn49–O202": 2.11, "Zn53–O123": 2.15, "Zn54–O108": 2.18, "Zn56–O107": 2.27, "O80–Si144": 1.76, "O105–O107": 1.51, "O107–Si174": 1.69, "O176–H246": 0.97, "O194–O200": 1.21}, "broken_bonds_angstrom": {"Ga1–O194": 7.45, "Ga11–O176": 2.64, "Ga20–O242": 2.64, "In30–O107": 3.2, "In30–O176": 2.92, "Zn49–O100": 3.06, "Zn49–O178": 2.83, "Zn54–O61": 3.29, "Zn56–O194": 6.05, "O105–Si174": 2.55, "Si144–O200": 4.42}}, {"eV_higher": 0.92, "net_spin_moment_mu_B": 2, "new_bonds_angstrom": {"Ga9–O231": 2.15, "In30–O105": 2.31, "Zn49–O61": 2.12, "Zn49–O202": 2.19, "Zn53–O123": 2.23, "Zn54–O108": 2.2, "O80–Si144": 1.77, "O105–O107": 1.49, "O107–Si174": 1.66, "O194–O200": 1.21, "O244–H246": 0.97}, "broken_bonds_angstrom": {"Ga1–O194": 7.34, "In30–O107": 3.45, "Zn49–O100": 2.78, "Zn49–O178": 2.81, "Zn54–O61": 3.16, "Zn56–O194": 5.93, "O105–Si174": 2.56, "Si144–O200": 4.42}}, {"eV_higher": 1.22, "net_spin_moment_mu_B": 2, "new_bonds_angstrom": {"Ga9–O231": 2.16, "In26–O234": 2.49, "In30–O105": 2.23, "Zn49–O61": 2.09, "Zn49–O202": 2.13, "Zn53–O123": 2.25, "Zn54–O108": 2.21, "O80–Si144": 1.74, "O105–O107": 1.5, "O107–Si174": 1.68, "O135–H246": 0.99, "O194–O200": 1.21}, "broken_bonds_angstrom": {"Ga1–O194": 7.37, "In30–O107": 3.35, "Zn49–O100": 2.9, "Zn49–O178": 2.89, "Zn54–O61": 3.09, "Zn56–O194": 5.96, "O105–Si174": 2.58, "Si144–O200": 4.43}}, {"eV_higher": 1.67, "net_spin_moment_mu_B": 0, "new_bonds_angstrom": {"Ga9–O231": 2.15, "In26–O234": 2.49, "In30–O105": 2.23, "Zn49–O61": 2.1, "Zn49–O202": 2.19, "Zn54–O108": 2.22, "O80–Si144": 1.76, "O105–O107": 1.5, "O107–Si174": 1.68, "O123–H246": 1.0, "O194–O200": 1.21}, "broken_bonds_angstrom": {"Ga1–O194": 7.5, "In30–O107": 3.39, "Zn49–O100": 2.85, "Zn49–O178": 2.87, "Zn54–O61": 2.99, "Zn56–O194": 6.07, "O105–Si174": 2.57, "Si144–O200": 4.4}}]}, "charge +2": {"r²SCAN": [{"eV_higher": 0.31, "net_spin_moment_mu_B": 1, "new_bonds_angstrom": {"Ga1–O220": 2.04, "Ga9–O231": 2.19, "In30–O105": 2.2, "In30–O194": 2.48, "Zn49–O61": 2.05, "Zn49–O202": 2.07, "Zn54–O108": 2.17, "O107–O194": 1.25, "O107–O200": 1.5, "O176–H246": 1.02}, "broken_bonds_angstrom": {"Ga1–O194": 6.46, "Ga11–O176": 3.03, "Ga20–O242": 2.9, "In30–O107": 3.36, "In30–O202": 3.24, "Zn49–O100": 3.11, "Zn49–O178": 2.7, "Zn50–O220": 4.11, "Zn54–O61": 3.15, "Zn56–O194": 4.7}}, {"eV_higher": 0.5, "net_spin_moment_mu_B": 1, "new_bonds_angstrom": {"Ga9–O231": 2.14, "In30–O105": 2.26, "Zn49–O61": 2.08, "Zn49–O202": 2.08, "Zn54–O108": 2.23, "O107–O194": 1.2, "O107–O200": 1.68, "O123–H246": 1.0}, "broken_bonds_angstrom": {"Ga1–O194": 6.94, "In30–O107": 4.23, "In30–O202": 2.72, "In36–O130": 2.68, "Zn49–O100": 2.98, "Zn49–O178": 2.88, "Zn54–O61": 2.95, "Zn56–O194": 5.24}}, {"eV_higher": 0.82, "net_spin_moment_mu_B": 1, "new_bonds_angstrom": {"Ga9–O231": 2.15, "In30–O105": 2.06, "Zn49–O61": 2.08, "Zn49–O202": 2.13, "Zn54–O108": 2.23, "Zn56–O107": 1.92, "O80–Si144": 1.77, "O107–Si174": 1.59, "O123–H246": 1.0, "O194–O200": 1.21}, "broken_bonds_angstrom": {"Ga1–O194": 7.22, "In30–O107": 3.77, "Zn49–O100": 2.93, "Zn49–O178": 2.82, "Zn54–O61": 2.98, "Zn56–O194": 5.48, "O105–Si174": 3.3, "Si144–O200": 4.39}}, {"eV_higher": 1.16, "net_spin_moment_mu_B": 1, "new_bonds_angstrom": {"Ga9–O231": 2.15, "In30–O105": 2.29, "Zn49–O61": 2.08, "Zn49–O202": 2.09, "Zn54–O108": 2.23, "O107–O194": 1.18, "O137–H246": 1.01}, "broken_bonds_angstrom": {"Ga1–O194": 5.88, "Ga20–O242": 2.65, "In30–O107": 4.78, "In30–O202": 2.75, "Zn49–O100": 2.99, "Zn49–O178": 2.82, "Zn54–O61": 3.0, "Zn56–O194": 4.41}}]}, "charge +1": {"r²SCAN": [{"eV_higher": 0.9, "net_spin_moment_mu_B": 2, "new_bonds_angstrom": {"Ga9–O231": 2.16, "In26–O234": 2.46, "Zn49–O61": 2.1, "Zn49–O202": 2.21, "Zn54–O108": 2.29, "O107–O194": 1.21, "O200–H246": 0.97}, "broken_bonds_angstrom": {"Ga1–O194": 2.68, "Zn49–O100": 2.81, "Zn49–O178": 2.77, "Zn54–O61": 2.93, "Zn56–O194": 2.66}}, {"eV_higher": 0.95, "net_spin_moment_mu_B": 2, "new_bonds_angstrom": {"Ga9–O231": 2.16, "In26–O234": 2.47, "Zn49–O61": 2.09, "Zn49–O202": 2.19, "Zn54–O108": 2.28, "O107–O194": 1.22, "O200–H246": 0.97}, "broken_bonds_angstrom": {"Ga1–O194": 2.52, "Zn49–O100": 2.85, "Zn49–O178": 2.78, "Zn54–O61": 2.97, "Zn56–O194": 2.96}}, {"eV_higher": 0.99, "net_spin_moment_mu_B": 0, "new_bonds_angstrom": {"Ga9–O231": 2.23, "Zn49–O61": 2.09, "Zn49–O202": 2.3, "Zn54–O108": 2.25, "O105–H246": 0.98, "O107–O194": 1.4, "O107–O200": 1.5}, "broken_bonds_angstrom": {"In30–O107": 2.94, "Zn49–O100": 2.8, "Zn49–O178": 2.71, "Zn54–O61": 2.97}}, {"eV_higher": 1.22, "net_spin_moment_mu_B": 0, "new_bonds_angstrom": {"Zn54–O108": 2.27, "O105–H246": 1.08, "O107–O194": 1.45, "O107–H246": 1.34, "O194–O200": 1.44}, "broken_bonds_angstrom": {"Ga1–O194": 3.27, "Zn54–O61": 2.71, "Zn56–O194": 3.22}}, {"eV_higher": 1.3, "net_spin_moment_mu_B": 0, "new_bonds_angstrom": {"Ga9–O231": 2.18, "In26–O234": 2.49, "Zn49–O61": 2.08, "Zn49–O202": 2.13, "O105–H246": 0.98, "O107–O194": 1.43, "O194–O200": 1.47}, "broken_bonds_angstrom": {"Ga1–O194": 3.39, "Zn49–O100": 2.92, "Zn49–O178": 2.81, "Zn54–O61": 2.86, "Zn56–O194": 3.12}}, {"eV_higher": 1.41, "net_spin_moment_mu_B": 0, "new_bonds_angstrom": {"Ga9–O231": 2.14, "In30–O184": 2.38, "In30–O244": 2.31, "Zn49–O61": 2.06, "Zn49–O202": 2.1, "Zn54–O108": 2.23, "O107–O176": 1.56, "O107–O194": 1.37, "O200–H246": 0.98}, "broken_bonds_angstrom": {"Ga11–O176": 2.4, "Ga20–O242": 2.68, "In30–O176": 3.04, "Zn49–O100": 3.13, "Zn49–O178": 2.8, "Zn54–O61": 3.13}}, {"eV_higher": 1.48, "net_spin_moment_mu_B": 0, "new_bonds_angstrom": {"Ga9–O231": 2.15, "In30–O194": 2.17, "Zn49–O61": 2.08, "Zn49–O202": 2.14, "Zn53–O123": 2.29, "Zn54–O108": 2.23, "O105–O107": 1.43, "O107–O194": 1.44, "O200–H246": 0.97}, "broken_bonds_angstrom": {"Ga1–O194": 3.69, "In30–O107": 2.94, "Zn49–O100": 2.89, "Zn49–O178": 2.81, "Zn54–O61": 3.03}}, {"eV_higher": 1.6, "net_spin_moment_mu_B": 0, "new_bonds_angstrom": {"Ga9–O231": 2.17, "Zn49–O61": 2.09, "Zn49–O202": 2.18, "Zn54–O108": 2.27, "Zn56–O107": 2.29, "O107–O194": 1.25, "O200–H246": 0.96}, "broken_bonds_angstrom": {"Ga1–O194": 2.32, "Zn49–O100": 2.92, "Zn49–O178": 2.77, "Zn54–O61": 2.97, "Zn56–O194": 2.93}}, {"eV_higher": 1.66, "net_spin_moment_mu_B": 0, "new_bonds_angstrom": {"Ga9–O231": 2.19, "In30–O105": 2.34, "Zn49–O61": 2.08, "Zn49–O202": 2.05, "Zn54–O108": 2.27, "O107–O194": 1.21, "O200–H246": 0.96}, "broken_bonds_angstrom": {"Ga1–O194": 6.65, "Ga20–O242": 2.63, "In30–O107": 6.47, "In30–O202": 2.72, "In36–O130": 2.7, "Zn49–O100": 2.99, "Zn49–O178": 2.8, "Zn54–O61": 2.94, "Zn56–O194": 5.39}}, {"eV_higher": 1.69, "net_spin_moment_mu_B": 0, "new_bonds_angstrom": {"Ga9–O231": 2.18, "Zn49–O61": 2.08, "Zn49–O202": 2.17, "Zn54–O108": 2.3, "O107–O194": 1.27, "O200–H246": 0.96}, "broken_bonds_angstrom": {"Ga1–O194": 2.37, "Ga20–O242": 2.6, "Zn49–O100": 2.93, "Zn49–O178": 2.78, "Zn54–O61": 2.93}}, {"eV_higher": 1.75, "net_spin_moment_mu_B": 0, "new_bonds_angstrom": {"Ga9–O231": 2.21, "In30–O105": 2.18, "Zn49–O61": 2.09, "Zn49–O202": 2.07, "Zn54–O108": 2.23, "O107–O194": 1.42, "O107–O200": 1.46, "O123–H246": 0.99}, "broken_bonds_angstrom": {"Ga20–O242": 2.68, "In30–O107": 2.55, "In30–O202": 3.12, "Zn49–O100": 3.06, "Zn49–O178": 2.81, "Zn54–O61": 2.92}}, {"eV_higher": 2.19, "net_spin_moment_mu_B": 0, "new_bonds_angstrom": {"O80–Si144": 1.79, "O107–O194": 1.45, "O107–O200": 1.42, "O200–H246": 1.03}, "broken_bonds_angstrom": {"In30–O107": 2.53, "Si144–O200": 3.07}}, {"eV_higher": 2.42, "net_spin_moment_mu_B": 0, "new_bonds_angstrom": {"Ga9–O231": 2.21, "In30–O105": 2.25, "Zn49–O61": 2.08, "Zn49–O202": 2.1, "Zn54–O108": 2.22, "O107–O194": 1.41, "O107–O200": 1.46, "O244–H246": 0.98}, "broken_bonds_angstrom": {"Ga20–O242": 2.71, "In30–O107": 2.92, "In30–O202": 2.82, "Zn49–O100": 3.03, "Zn49–O178": 2.72, "Zn54–O61": 3.02}}]}, "charge 0": {"r²SCAN": [{"eV_higher": 0.12, "net_spin_moment_mu_B": 1, "new_bonds_angstrom": {"Ga9–O231": 2.16, "Zn49–O61": 2.08, "Zn49–O202": 2.12, "Zn54–O108": 2.29, "Zn56–O107": 2.18, "O107–O194": 1.32, "O200–H246": 0.98}, "broken_bonds_angstrom": {"Ga20–O242": 2.68, "Zn49–O100": 2.99, "Zn49–O178": 2.79, "Zn54–O61": 2.94, "Zn56–O194": 2.88}}, {"eV_higher": 0.19, "net_spin_moment_mu_B": 1, "new_bonds_angstrom": {"Ga9–O231": 2.2, "Zn49–O61": 2.08, "Zn49–O202": 2.11, "O107–O194": 1.32, "O200–H246": 0.98}, "broken_bonds_angstrom": {"Ga20–O242": 2.68, "Zn49–O100": 3.03, "Zn49–O178": 2.78, "Zn54–O61": 2.84}}, {"eV_higher": 0.28, "net_spin_moment_mu_B": 1, "new_bonds_angstrom": {"O107–O194": 1.32, "O200–H246": 0.98}}, {"eV_higher": 1.36, "net_spin_moment_mu_B": 1, "new_bonds_angstrom": {"O107–H246": 0.99, "O194–O200": 1.4}, "broken_bonds_angstrom": {"Zn56–O194": 3.06}}, {"eV_higher": 1.48, "net_spin_moment_mu_B": 1, "new_bonds_angstrom": {"O105–O107": 1.45, "O200–H246": 0.98}}]}, "charge −1": {"r²SCAN": [{"eV_higher": 0.34, "net_spin_moment_mu_B": 0, "new_bonds_angstrom": {"Ga9–O231": 2.12, "Ga11–O107": 1.99, "Ga14–O107": 1.99, "In30–O194": 2.17, "In37–O130": 2.16, "Zn49–O61": 2.06, "Zn49–O202": 2.11, "O107–O194": 1.47, "O200–H246": 0.99}, "broken_bonds_angstrom": {"Ga1–O194": 3.11, "In26–O79": 2.68, "In30–O107": 2.76, "Zn49–O100": 2.74, "Zn49–O178": 2.75, "Zn56–O130": 2.78}}, {"eV_higher": 0.4, "net_spin_moment_mu_B": 0, "new_bonds_angstrom": {"Ga9–O231": 2.18, "In37–O130": 2.21, "Zn49–O61": 2.07, "Zn49–O202": 2.06, "Zn56–O107": 2.03, "O107–O194": 1.48, "O200–H246": 0.99}, "broken_bonds_angstrom": {"Ga20–O242": 2.77, "In30–O202": 2.62, "Zn49–O100": 3.05, "Zn49–O178": 2.75, "Zn54–O61": 2.87, "Zn56–O130": 2.57, "Zn56–O194": 2.52}}, {"eV_higher": 0.48, "net_spin_moment_mu_B": 0, "new_bonds_angstrom": {"Ga1–O107": 2.06, "Ga9–O231": 2.16, "Ga14–O194": 2.06, "In30–O105": 2.26, "In30–O194": 2.13, "Zn49–O61": 2.07, "Zn49–O202": 2.05, "O107–O200": 1.48, "O127–H246": 0.98}, "broken_bonds_angstrom": {"Ga1–O245": 3.43, "Ga20–O242": 2.65, "In30–O202": 3.24, "Zn49–O100": 2.97, "Zn49–O178": 2.71}}, {"eV_higher": 0.68, "net_spin_moment_mu_B": 0, "new_bonds_angstrom": {"In25–O245": 2.23, "In30–O194": 2.14, "Zn49–O61": 2.14, "Zn49–O202": 1.96, "Zn53–O123": 2.25, "Zn54–O108": 2.29, "O105–O107": 1.48, "O200–H246": 1.01}, "broken_bonds_angstrom": {"Ga1–O245": 3.57, "Ga20–O242": 2.64, "Zn49–O100": 2.82, "Zn54–O61": 2.71}}, {"eV_higher": 0.82, "net_spin_moment_mu_B": 0, "new_bonds_angstrom": {"O107–O194": 1.46, "O200–H246": 0.98}, "broken_bonds_angstrom": {"In30–O202": 3.02}}, {"eV_higher": 1.04, "net_spin_moment_mu_B": 0, "new_bonds_angstrom": {"Ga1–O107": 2.03, "Ga9–O231": 2.13, "Ga14–O194": 2.03, "In30–O105": 2.2, "In30–O194": 2.12, "In30–O244": 2.41, "Zn49–O61": 2.01, "Zn49–O202": 2.07, "Zn52–O179": 2.3, "Zn53–O123": 2.15, "O107–O200": 1.48, "O176–H246": 1.02}, "broken_bonds_angstrom": {"Ga1–O245": 3.93, "Ga20–O242": 2.89, "In26–O79": 2.71, "In30–O176": 3.03, "In30–O202": 3.8, "Zn49–O100": 3.15, "Zn49–O178": 2.89, "Zn50–O220": 3.06, "Zn52–O64": 2.78, "Zn54–O61": 2.84}}, {"eV_higher": 1.48, "net_spin_moment_mu_B": 0, "new_bonds_angstrom": {"In37–O130": 2.2, "O107–H246": 0.97, "O194–O200": 1.47}, "broken_bonds_angstrom": {"In30–O202": 2.92, "Zn56–O130": 3.01}}]}, "charge −3": {"HSE06": [{"eV_higher": 0.1, "net_spin_moment_mu_B": 0, "new_bonds_angstrom": {"Ga1–O107": 1.87, "Ga9–O231": 2.08, "Ga11–O194": 1.86, "Ga14–O194": 1.9, "In25–O245": 2.14, "In26–O202": 2.24, "In30–O194": 2.43, "In32–O65": 2.18, "In37–O130": 2.18, "In39–O88": 2.19, "In40–O224": 2.24, "Zn49–O61": 2.08, "Zn49–O202": 1.98, "Zn56–O107": 1.97, "O200–H246": 0.99}, "broken_bonds_angstrom": {"Ga1–O245": 4.02, "Ga4–O74": 2.33, "Ga5–O69": 2.76, "Ga7–O68": 3.13, "Ga9–O121": 2.35, "In22–O220": 2.78, "In25–O202": 3.11, "In26–O79": 3.12, "In30–O202": 3.4, "In32–O237": 3.09, "In35–O119": 2.75, "In40–O88": 3.23, "In40–O227": 2.53, "Zn49–O100": 2.6, "Zn56–O130": 3.2, "Zn56–O194": 3.25, "Zn60–O62": 3.22}}], "r²SCAN": [{"eV_higher": 0.1, "net_spin_moment_mu_B": 0, "new_bonds_angstrom": {"Ga1–O107": 1.87, "Ga9–O231": 2.1, "Ga11–O194": 1.87, "Ga14–O194": 1.9, "In25–O245": 2.15, "In26–O202": 2.26, "In30–O194": 2.41, "In32–O65": 2.2, "In37–O130": 2.18, "In39–O88": 2.22, "In40–O224": 2.28, "Zn49–O61": 2.09, "Zn49–O202": 1.99, "Zn56–O107": 1.98, "O200–H246": 0.99}, "broken_bonds_angstrom": {"Ga1–O245": 4.0, "Ga5–O69": 2.71, "Ga7–O68": 3.1, "In22–O220": 2.62, "In25–O202": 3.11, "In26–O79": 2.97, "In30–O202": 3.4, "In32–O237": 2.91, "In35–O119": 2.73, "In40–O88": 3.17, "Zn49–O100": 2.55, "Zn56–O130": 3.22, "Zn56–O194": 3.22, "Zn60–O62": 3.14}}, {"eV_higher": 0.76, "net_spin_moment_mu_B": 0, "new_bonds_angstrom": {"Ga1–O107": 1.92, "Ga9–O231": 2.02, "Ga11–O194": 1.95, "Ga14–O194": 1.94, "In25–O245": 2.19, "In26–O202": 2.25, "In30–O194": 2.34, "In32–O65": 2.17, "In37–O63": 2.4, "In37–O130": 2.15, "In39–O88": 2.21, "In40–O224": 2.26, "Zn49–O61": 2.1, "Zn49–O202": 2.0, "Zn56–O200": 2.06, "O107–H246": 1.01}, "broken_bonds_angstrom": {"Ga1–O245": 3.93, "Ga4–O74": 2.4, "Ga5–O69": 2.81, "Ga7–O68": 3.09, "Ga9–O121": 2.38, "In25–O202": 3.05, "In26–O79": 3.12, "In30–O202": 3.19, "In32–O237": 3.42, "In35–O119": 2.82, "In37–O67": 2.85, "In40–O88": 3.2, "In40–O227": 2.57, "Zn49–O100": 2.6, "Zn52–O64": 2.45, "Zn56–O63": 2.86, "Zn56–O130": 4.37, "Zn56–O194": 3.7, "Zn60–O62": 3.28}}, {"eV_higher": 0.81, "net_spin_moment_mu_B": 0, "new_bonds_angstrom": {"Ga1–O107": 1.86, "Ga9–O231": 2.02, "Ga11–O194": 1.95, "Ga14–O194": 1.9, "In25–O245": 2.17, "In26–O202": 2.23, "In30–O194": 2.28, "In32–O65": 2.16, "In37–O63": 2.48, "In37–O130": 2.17, "In39–O88": 2.2, "In40–O224": 2.26, "Zn49–O61": 2.07, "Zn49–O202": 1.99, "Zn56–O107": 1.97, "Zn56–O200": 1.93, "O105–H246": 0.97}, "broken_bonds_angstrom": {"Ga1–O245": 3.98, "Ga4–O74": 2.37, "Ga5–O69": 2.81, "Ga7–O68": 3.09, "Ga9–O121": 2.43, "In25–O202": 2.99, "In26–O79": 3.26, "In30–O202": 3.31, "In32–O237": 3.56, "In35–O119": 2.83, "In40–O88": 3.18, "In40–O227": 2.58, "Zn49–O100": 2.63, "Zn50–O220": 2.75, "Zn52–O64": 2.38, "Zn56–O63": 2.99, "Zn56–O130": 4.34, "Zn56–O194": 3.56, "Zn60–O62": 3.31}}]}}, "charges_tried_and_not_held_with_the_passivant": {"HSE06": {"+4": "the charge or a change of bonds went elsewhere in the stack"}, "r²SCAN": {"+4": "a hole lay in the stack's own filled states, wholly or in part", "−2": "a hole lay in the stack's own filled states, wholly or in part"}}, "run_times": ["r²SCAN relaxation in our DFT code, 25 runs (245 to 246 atoms): 91 to 342 s each on 16 vCPUs (AMD EPYC, Intel Xeon).", "search of the defect's forms with the learned potential PET-MAD, 6 runs (244 to 246 atoms): 278 to 801 s each on 16 vCPUs (AMD EPYC, Intel Xeon).", "r²SCAN single point with a search for lower states in our DFT code, 4 runs (245 to 246 atoms): 122 to 147 s each on 16 vCPUs (AMD EPYC).", "r²SCAN rough single points on the proposed forms in our DFT code, 20 runs (244 to 246 atoms): 27 to 205 s each on 16 vCPUs (AMD EPYC, AMD EPYC 9755, Intel Xeon, Intel Xeon 6975P-C).", "r²SCAN relaxation in our DFT code, 163 runs (244 to 245 atoms): 13 to 65 s each on one H100.", "relaxations with a learned potential, and not DFT, 27 runs (244 to 246 atoms): 4 to 23 s each on one shared H100.", "r²SCAN single point with a search for lower states in our DFT code, 15 runs (244 to 245 atoms): 12 to 40 s each on one H100.", "HSE06 relaxation in our DFT code (245 atoms): 22 s on one H200.", "HSE06 single point with a search for lower states in our DFT code, 4 runs (245 to 246 atoms): 34 to 39 s each on one H200.", "HSE06 relaxation in our DFT code, 24 runs (244 to 245 atoms): 18 to 128 s each on one H100.", "HSE06 single point with a search for lower states in our DFT code, 14 runs (244 to 245 atoms): 35 to 105 s each on one H100.", "HISS single point with a search for lower states in our DFT code, 14 runs (244 to 245 atoms): 50 to 131 s each on one H100.", "HISS single point with a search for lower states in our DFT code (245 atoms): 61 s on one H200.", "TASK single point with a search for lower states in our DFT code, 14 runs (244 to 245 atoms): 12 to 43 s each on one H100.", "TASK single point with a search for lower states in our DFT code (245 atoms): 119 s on 16 vCPUs (AMD EPYC).", "r²SCAN displacements of hydrogen in our DFT code (245 atoms): 1,543 s on 16 vCPUs (AMD EPYC 9755).", "HSE06 relaxation in our DFT code, 3 runs (246 atoms): 458 to 739 s each on 16 vCPUs (AMD EPYC, Intel Xeon)."]}